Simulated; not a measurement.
{"reaction": "[Mo(OEt)4]2 → 2 Mo(OEt)4", "what": "Splitting the dimer of tetraethoxomolybdenum, in the gas", "ligands": {"OEt": "ethoxo"}, "about": "Each species is calculated as one uncharged molecule in vacuum, in its lowest form found, whatever its form in a real solid, liquid or vapour. Molecules are chosen to fill series, and some have never been made.", "series": ["Splitting the dimer of M(OEt)4, in the gas", "Splitting the dimer of MoZ4, in the gas"], "method": {"program": "The DFT code, in Gaussian basis sets, with all electrons and scalar relativity (X2C).", "structures": "Shapes, conformers and spins were searched with the learned potential OrbMol-v2. The lowest few of each spin were then relaxed in PBE0-D3(BJ), which also gave the harmonic vibrations. That used x2c-TZVPPall on C and H, and the energies' basis on other atoms.", "energies": "Single points on those structures, each with a search for lower electronic states, in x2c-TZVPPall (quadruple zeta from K on) with added diffuse functions, and with no counterpoise correction. Open shells are unrestricted, and so is a singlet where that lowers it. Each species has the spin that is lowest in ωB97M-V, which is the main method. ωB97M(2) is a double hybrid. Its second-order term can fail badly for a partly filled d shell, above all in the first row.", "thermal_terms": "An ideal gas at 1 bar, of rigid rotors with PBE0-D3(BJ)'s unscaled harmonic vibrations. The entropy of modes under about 100 cm⁻¹ is damped by Grimme's formula. Only one conformer counts, so entropies and free energies of floppy molecules are rough. All the methods share these terms, and the spin–orbit shift.", "charges_and_bond_orders": "Intrinsic charges and spin populations come from the DFT code's own form of intrinsic atomic orbitals, and bond orders are Wiberg–Mayer indices in similar orbitals.", "spin_orbit_coupling": "Its shift is that of self-consistent two-component PBE0, in a triple-zeta basis with spin–orbit core potentials on heavy atoms. A light degenerate radical has its first-order lowering instead, and a free F, Cl or Br atom has its hydride's shift plus that lowering (an atom's from the DFT code's built-in PBE atom)."}, "check_against_measurements": "This reaction counts as unchecked, as the check had too few cases like it. On 20 measured enthalpies of splitting dimers (halides of Li, Na, K, Al, Ga, In, Sn and Fe, and Al2Me6), ωB97M-V is off by a mean of 5 kJ/mol (3.1%), and passes the marks that were set beforehand.", "check_of_the_search": "Of 139 random reactions that were searched again, with 2.5 times the effort and other random starts, 0 of 263 species and 2 of 32 saddles came out over 4 kJ/mol lower. The largest fall in a barrier was 41 kJ/mol (13%). The reaction enthalpies moved by a mean of 0.1 kJ/mol (0.04%). That leaves out 1 whose repeat hadn't ended.", "doubts": ["Some of these results are doubtful; see the notes after them."], "products_less_reactants": {"enthalpy_at_298_K_kJ_per_mol": {"ωB97M-V": 203.4, "PBE0-D3(BJ)": 187.0, "r²SCAN-D4": 184.0, "ωB97M(2)": 208.8}, "agreement": "The 4 values agree on its sign. They span 25 kJ/mol, or 12% of ωB97M-V's.", "its_parts_kJ_per_mol": {"ωB97M-V electronic energy": 211.2, "spin–orbit shift": -0.1, "PBE0-D3(BJ) zero-point energy": -8.5, "heating to 298 K": 0.7}, "PBE0-D3(BJ)_entropy_at_298_K_J_per_mol_K": 241, "ωB97M-V_Gibbs_energy_at_1_bar_kJ_per_mol": {"298 K": 132, "500 K": 82, "700 K": 34}, "D3(BJ)_dispersion's_part_of_PBE0's_value_kJ_per_mol": 53.7}, "ceilings_on_the_rate": {"method": "A rough ceiling, as no path was searched: the equilibrium constant, times the rate at which the two products would rejoin if every collision of hard spheres 5 Å across did so, and at most kT/h. A barrier to rejoining, a change of spin or the need to line up makes the real rate lower, perhaps by powers of ten. It's the forward rate alone, in the high-pressure limit, so a small molecule at a reactor's pressure can be far slower, and a surface far faster. The rates aren't checked against measurements, and an error of 10 kJ/mol changes one 8-fold at 300 °C. The methods share their entropies, whose error can be tenfold too, and isn't in the spread.", "200 °C": {"log10_of_the_rate_per_s": {"ωB97M-V": -0.6, "PBE0-D3(BJ)": 1.2, "r²SCAN-D4": 1.5, "ωB97M(2)": -1.2}, "spread_across_methods_in_powers_of_ten": 2.7, "in_ωB97M-V": {"set_by": "the products' parting", "ΔH_kJ_per_mol": 201, "log10_of_the_prefactor_of_exp(−ΔH/RT)_per_s": 21.6}}, "300 °C": {"log10_of_the_rate_per_s": {"ωB97M-V": 3.3, "PBE0-D3(BJ)": 4.8, "r²SCAN-D4": 5.0, "ωB97M(2)": 2.8}, "spread_across_methods_in_powers_of_ten": 2.3, "in_ωB97M-V": {"set_by": "the products' parting", "ΔH_kJ_per_mol": 199, "log10_of_the_prefactor_of_exp(−ΔH/RT)_per_s": 21.4}}, "400 °C": {"log10_of_the_rate_per_s": {"ωB97M-V": 6.0, "PBE0-D3(BJ)": 7.2, "r²SCAN-D4": 7.5, "ωB97M(2)": 5.6}, "spread_across_methods_in_powers_of_ten": 1.9, "in_ωB97M-V": {"set_by": "the products' parting", "ΔH_kJ_per_mol": 198, "log10_of_the_prefactor_of_exp(−ΔH/RT)_per_s": 21.3}}}, "species": [{"species": "[Mo(OEt)4]2", "name": "tetraethoxomolybdenum dimer", "formula": "C16H40Mo2O8", "spin": "quintet", "⟨S²⟩_in_ωB97M-V": 6.014, "spins_tried": ["singlet", "quintet"], "electronic_energies_of_other_low_spins_over_this_one_kJ_per_mol": {"broken-symmetry singlet (a mixture of spins, with ⟨S²⟩ = 1.01 in ωB97M-V)": {"ωB97M-V": 17.8, "PBE0-D3(BJ)": -11.2, "r²SCAN-D4": -53.2, "ωB97M(2)": -31.3}}, "starts_relaxed": {"by the learned potential": 134, "by DFT, until clearly higher": 5}, "in_PBE0-D3(BJ)": {"bonds_to_the_centre": [{"ligand": "OEt", "count": 4, "distances_Å": {"Mo–O": 1.885}, "bond_order": 0.91, "relaxed_force_constant_N_per_m": 362, "ligand's_intrinsic_charge_e": -0.36}, {"ligand": "OEt", "count": 2, "distances_Å": {"Mo–O": 1.95}, "bond_order": 0.77, "relaxed_force_constant_N_per_m": 294, "ligand's_intrinsic_charge_e": -0.47}, {"ligand": "OEt", "count": 2, "binds": "bridging", "distances_Å": {"Mo–O": [1.973, 2.211]}, "sum_of_those_bonds'_orders": 0.93, "ligand's_intrinsic_charge_e": -0.38}], "angles_degrees": {"O–Mo–O": [75, 88, 91, 94, 95, 97, 117, 120, 122, 166]}, "distance_between_the_centres_Å": 3.313, "bond_order_between_the_centres": 0.02, "centre's_charge_e": {"intrinsic": 1.56, "Bader": 2.27}, "centre's_intrinsic_spin_population": 1.8, "dipole_moment_D": 0.22, "highest_filled_level_eV": -4.96, "orbital_gap_eV": 3.74, "zero_point_energy_kJ_per_mol": 1482.5, "entropy_at_298_K_J_per_mol_K": 969, "strongest_harmonic_infrared_bands_[cm⁻¹,km/mol]": [[550, 405], [1071, 290], [1090, 635], [1122, 258], [1140, 372]], "atoms_Å": "Mo 0.000 0.000 0.000; C -1.461 3.237 0.937; C -1.060 2.073 1.812; O 0.056 1.381 1.282; H -0.627 3.930 0.809; H -1.777 2.878 -0.044; H -2.294 3.782 1.386; H -0.767 2.424 2.807; H -1.905 1.390 1.940; C -4.176 -0.524 -0.751; C -2.949 -0.635 0.128; O -1.902 0.114 -0.414; H -4.484 0.519 -0.847; H -5.008 -1.094 -0.331; H -3.964 -0.909 -1.751; H -2.651 -1.687 0.232; H -3.193 -0.280 1.142; C 1.340 -3.442 -0.265; C 0.914 -2.667 0.960; O -0.121 -1.756 0.650; H 1.744 -2.772 -1.027; H 2.111 -4.172 -0.008; H 0.490 -3.973 -0.697; H 1.772 -2.145 1.395; H 0.522 -3.344 1.725; C -0.742 -1.359 -3.177; C -0.400 0.099 -3.001; O 0.475 0.307 -1.890; H -1.268 -1.735 -2.297; H 0.164 -1.945 -3.334; H -1.396 -1.485 -4.042; H -1.301 0.692 -2.834; H 0.115 0.478 -3.888; Mo 2.686 0.282 -1.918; C 3.123 -3.269 -4.086; C 3.647 -1.915 -3.668; O 2.582 -1.135 -3.156; H 2.341 -3.164 -4.840; H 2.705 -3.802 -3.230; H 3.929 -3.874 -4.507; H 4.084 -1.397 -4.529; H 4.432 -2.017 -2.912; C 6.150 1.924 -1.676; C 5.638 0.621 -2.255; O 4.580 0.101 -1.500; H 6.469 1.781 -0.642; H 7.001 2.297 -2.251; H 5.363 2.680 -1.697; H 5.334 0.785 -3.299; H 6.448 -0.120 -2.275; C 1.474 3.754 -1.730; C 1.837 2.943 -2.952; O 2.847 2.002 -2.651; H 1.071 3.110 -0.946; H 0.718 4.503 -1.976; H 2.353 4.265 -1.334; H 0.950 2.445 -3.353; H 2.232 3.592 -3.740; C 3.381 1.709 1.283; C 3.073 0.245 1.091; O 2.203 0.034 -0.023; H 3.899 2.105 0.408; H 2.462 2.271 1.446; H 4.033 1.841 2.149; H 3.987 -0.325 0.915; H 2.567 -0.157 1.973"}}, {"species": "Mo(OEt)4", "name": "tetraethoxomolybdenum", "formula": "C8H20MoO4", "spin": "triplet", "⟨S²⟩_in_ωB97M-V": 2.007, "spins_tried": ["singlet", "triplet"], "electronic_energies_of_other_low_spins_over_this_one_kJ_per_mol": {"broken-symmetry singlet (a mixture of spins, with ⟨S²⟩ = 0.17 in ωB97M-V)": {"ωB97M-V": 20.6, "PBE0-D3(BJ)": 28.7, "r²SCAN-D4": 28.6, "ωB97M(2)": 12.1}}, "starts_relaxed": {"by the learned potential": 122, "by DFT, until clearly higher": 5}, "in_PBE0-D3(BJ)": {"bonds_to_the_centre": [{"ligand": "OEt", "count": 1, "distances_Å": {"Mo–O": 1.939}, "bond_order": 0.84, "relaxed_force_constant_N_per_m": 318, "ligand's_intrinsic_charge_e": -0.43}, {"ligand": "OEt", "count": 3, "distances_Å": {"Mo–O": 1.881}, "bond_order": 0.9, "relaxed_force_constant_N_per_m": 367, "ligand's_intrinsic_charge_e": -0.38}], "angles_degrees": {"O–Mo–O": [92, 103, 104, 115, 118]}, "centre's_charge_e": {"intrinsic": 1.56, "Bader": 2.23}, "centre's_intrinsic_spin_population": 1.79, "dipole_moment_D": 1.83, "highest_filled_level_eV": -5.1, "orbital_gap_eV": 4.07, "zero_point_energy_kJ_per_mol": 737.0, "entropy_at_298_K_J_per_mol_K": 605, "strongest_harmonic_infrared_bands_[cm⁻¹,km/mol]": [[599, 186], [921, 196], [1089, 474], [1120, 219], [3128, 197]], "atoms_Å": "Mo 0.000 0.000 0.000; C 3.176 2.238 1.443; C 2.655 0.919 0.916; O 1.572 1.134 0.054; H 4.048 2.081 2.081; H 3.465 2.885 0.614; H 2.408 2.751 2.024; H 3.456 0.392 0.379; H 2.370 0.272 1.761; C 2.647 -1.738 -1.738; C 1.990 -2.218 -0.464; O 0.675 -1.723 -0.334; H 3.648 -2.165 -1.838; H 2.736 -0.649 -1.735; H 2.057 -2.034 -2.607; H 1.922 -3.311 -0.458; H 2.588 -1.928 0.408; C 0.379 1.523 -3.502; C -0.195 2.024 -2.198; O -0.731 0.958 -1.439; H 0.745 2.358 -4.104; H -0.378 0.987 -4.078; H 1.214 0.845 -3.317; H 0.575 2.538 -1.614; H -1.011 2.731 -2.385; C -0.771 2.538 2.488; C -0.411 1.098 2.771; O -0.768 0.252 1.699; H -1.839 2.633 2.289; H -0.520 3.171 3.342; H -0.222 2.904 1.617; H -0.944 0.736 3.656; H 0.662 1.008 2.981"}}], "notes_on_the_results": {"doubts": ["The methods disagree on the spin of [Mo(OEt)4]2: the broken-symmetry singlet (a mixture of spins, with ⟨S²⟩ = 1.01 in ωB97M-V) is lower in PBE0-D3(BJ) and r²SCAN-D4 and ωB97M(2). Every value is for the quintet."], "remarks": ["The dimer is bridged by 2 OEt."]}, "run_times": ["search over shapes, conformers and spins, with the learned potential OrbMol-v2, 2 runs (33 to 66 atoms): 1,341 to 4,218 s each on 4 vCPUs (AMD EPYC).", "PBE0-D3(BJ) relaxations and vibrations, in the DFT code (66 atoms): 803 s on one H200.", "single points in four functionals, with PBE0's charges and bond orders, in the DFT code (66 atoms): 123 s on one H200.", "single points in four functionals, with PBE0's charges and bond orders, in the DFT code (66 atoms): 88 s on one H100.", "PBE0-D3(BJ) relaxations and vibrations, in the DFT code (33 atoms): 1,821 s on 16 vCPUs (AMD EPYC).", "single points in four functionals, with PBE0's charges and bond orders, in the DFT code, 2 runs (33 atoms): 232 to 409 s each on 16 vCPUs (AMD EPYC).", "PBE0 single points without and with spin–orbit coupling, in the DFT code (66 atoms): 978 s on 32 vCPUs (AMD EPYC).", "PBE0 single points without and with spin–orbit coupling, in the DFT code (33 atoms): 160 s on 16 vCPUs (AMD EPYC)."]}